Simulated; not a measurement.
{"formula": "HfTiN2Br2", "space_group": "Pmm2", "property": "spin–orbit splittings at the band edges", "method": {"name": "r²SCAN with spin–orbit coupling", "program": "dft", "known_error": "In our tests on 11 semiconductors with no atom heavier than tellurium, r²SCAN's split-off energies were typically 5% under the measured ones (in Carrier and Wei, arXiv:cond-mat/0403409), while its gaps are usually too narrow, and its spin splittings have had only one test against measurement (Sakano et al., arXiv:1205.3005)."}, "notes": ["The bands, and so the gap, were made self-consistent with spin–orbit coupling, with no atom moved.", "The remaining notes are on the crystal's structure and ground state.", "The gap in r²SCAN+rVV10 is typically 20 to 30% too narrow, by our tests."], "values": {"r²SCAN_gap_without_the_coupling_eV": 1.31, "r²SCAN_gap_with_the_coupling_eV": 1.31, "valence_top_at": "Γ", "conduction_bottom_at": "Γ", "valence_spin_splitting_meV": 0, "valence_spin_splitting_coefficient_α_eV_Å": 0.1, "conduction_spin_splitting_meV": 0, "conduction_spin_splitting_coefficient_α_eV_Å": 0.05}, "structure": {"cell": {"a": 3.46, "b": 4.008, "c": 8.49}, "sites": [["Hf", "1a", 0, 0, 0], ["Ti", "1d", 0.5, 0.5, 0.1912], ["N", "1b", 0, 0.5, 0.0677], ["N", "1c", 0.5, 0, 0.1423], ["Br", "1b", 0, 0.5, 0.4234], ["Br", "1c", 0.5, 0, 0.7544]], "relaxed_in": "r²SCAN+rVV10", "starting_structure": "a calculated one from the Open Quantum Materials Database"}, "ground_state": {"method": "r²SCAN+rVV10", "program": "dft", "energy_above_hull_meV_per_atom": 37, "magnetic_order": "none"}, "notes_on_the_results": {"notes": ["Without the coupling, neither edge is a threefold level that lies clear of the other bands, so no split-off energy is given.", "Spins at the valence edge: the band's two branches lie within 1 meV of each other. Near Γ they part by 2αk, with a linear coefficient α of 0.10 eV Å along [0 1 0], 0.07 along [1 0 0], and next to nothing at right angles to both. The spins circle round the point at right angles to k, in Rashba's pattern. Their component along any one axis makes up at most 67% of their squared length, with each direction of k weighted by its splitting squared. Rashba's pattern makes up 97% of the spins' squared length, with the same weights.", "Spins at the conduction edge: the band's two branches lie within 1 meV of each other. Near Γ they part by 2αk, with a linear coefficient α of 0.05 eV Å across [0 0 1] and next to nothing along it. The spins circle round the point at right angles to k, in Rashba's pattern. Their component along any one axis makes up at most 51% of their squared length, with each direction of k weighted by its splitting squared. Rashba's pattern makes up 100% of the spins' squared length, with the same weights."]}, "run_times": {"this_property": ["r²SCAN single point, 2 runs (6 atoms): 9 s (80 k-points) and 18 s (336 k-points) on 4 vCPUs (Intel Xeon).", "r²SCAN single point with band energies, 2 runs (6 atoms, 80 k-points): 7 s (bands at 5 k-points) and 17 s (bands at 120 k-points) on 4 vCPUs.", "r²SCAN+SOC single point with band energies (6 atoms, 80 k-points, with a search for the band edges over many further k-points): 13 s on 16 vCPUs (AMD EPYC).", "Together these used 6.9 vCPU-minutes."]}}